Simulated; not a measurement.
{"formula": "La9Co2In3", "space_group": "P-3m1", "property": "relaxed structure and formation energy", "method": {"name": "r²SCAN", "program": "dft", "known_error": "On alloys and other crystals with few anions or none in our tests, it missed measured formation enthalpies by 0.05 eV per atom and volumes by 1.5% on average. Its competing phases and elements may have used any of our builds. Put on one zero, their energies agreed within 0.13 meV per atom in nine of ten, but about one magnetic run in fifty ended in another state."}, "notes": ["A learned potential took the relaxation's first steps, and DFT finished it. No distortion of lower symmetry was looked for, except any that an order of spins or orbitals brings, so the crystal may be unstable against one.", "The hull is built from a list of measured and predicted phases of these elements, in the same method. Most of those were relaxed by a learned potential and then loosely by DFT, which in a few left the potential's cell as it was.", "In our tests the cohesive energies of 22 transition metals missed by 0.4 eV per atom on average, and a compound carries its elements' errors in proportion.", "The states at the Fermi level are averaged over about 0.1 eV.", "A label such as La1 counts that element's sites, in the structure's order.", "The formation energy is relative to double hcp La, ferromagnetic fcc Co (lower in r²SCAN than its usual form) and tetragonal In.", "Our list of phases has no other structure of this formula, so none was compared.", "r²SCAN puts the magnetic metals Cr, Fe and Co too low in energy beside many of their compounds, so one that has been made can seem unstable, most of all where that element is among its competing phases. In our tests, the formation energies of CoSb, Co₂P, Zr₂Co, HfCo₂, FeGe, FeSi and Cr₃Si lay about 0.1 to 0.2 eV per atom above measured ones, but those of Pt's alloys with Cr or Fe (CrPt₃, FePt, FePt₃ and Fe₃Pt) lay about as far below."], "values": {"formation_energy_eV_per_atom": -0.333, "energy_above_hull_meV_per_atom": 29, "cohesive_energy_eV_per_atom": 4.05, "band_gap_eV": 0.0, "states_at_fermi_level_per_eV_per_atom": 0.84, "unenhanced_sommerfeld_coefficient_mJ_per_K2_per_mol_of_atoms": 1.97, "density_g_per_cm3": 6.5, "volume_Å3_per_atom": 31.23, "magnetic_order": "none", "dimensions_of_bonding": 3, "is_polar": false, "nearest_neighbours_Å": {"La–Co": 2.62, "La–In": 3.69}, "neighbours": {"La1": "2 Co at 2.65 Å (180° apart), 8 La (4 at 3.72 and 4 at 3.73 Å) and 4 In (2 at 3.72 and 2 at 3.78 Å)", "La2": "1 Co at 2.62 Å, 8 La (2 at 3.69, 4 at 3.73 and 2 at 3.75 Å) and 4 In (1 at 3.69, 1 at 3.71 and 2 at 3.72 Å)", "Co": "6 La (3 at 2.62 and 3 at 2.65 Å) [octahedron]", "In1": "12 La (6 at 3.71 and 6 at 3.72 Å) [cuboctahedron]", "In2": "12 La (3 at 3.69, 6 at 3.72 and 3 at 3.78 Å) [cuboctahedron]"}, "lowest_mixture_of_other_formulas": [{"formula": "La8CoIn3", "space_group": "P6_3mc", "share_of_atoms": 0.857, "formation_energy_eV_per_atom": -0.41, "structure_is_by_analogy": true}, {"formula": "LaCo", "space_group": "P6_3/mmc", "share_of_atoms": 0.143, "formation_energy_eV_per_atom": -0.07, "structure_is_from": "our own calculations"}], "energy_above_that_mixture_meV_per_atom": 29}, "structure": {"cell": {"a": 7.433, "c": 9.137}, "sites": [["La", "3e", 0.5, 0, 0], ["La", "6i", 0.1653, 0.8347, 0.3326], ["Co", "2d", "1/3", "2/3", 0.1703], ["In", "1a", 0, 0, 0], ["In", "2d", "1/3", "2/3", 0.6594]], "relaxed_in": "r²SCAN", "before_relaxation": {"source": "a calculated one from the Alexandria database", "space_group": "P-3m1", "cell": {"a": 7.436, "c": 9.143}, "sites": [["La", "3e", 0.5, 0, 0], ["La", "6i", 0.1638, 0.8362, 0.3355], ["Co", "2d", "1/3", "2/3", 0.1775], ["In", "1a", 0, 0, 0], ["In", "2d", "1/3", "2/3", 0.6608]]}}, "notes_on_the_results": {"notes": ["The relaxed crystal is itself among the listed phases, one from Alexandria.", "No lower state came from starting with parallel or opposed spins."]}, "run_times": {"relaxation_and_ground_state": ["The learned potential PET-OMat, first guess at the structure, which DFT may not use (14 atoms): 9 s on 4 vCPUs (Intel Xeon).", "r²SCAN single point, 3 runs (14 atoms): from 17 s (135 k-points, light settings) to 26 s (18 k-points, spin-polarised) on 4 vCPUs (AMD EPYC), summing to 65 s.", "r²SCAN single point, 16 runs: from 11 s to 2.3 min (both of those: 14 atoms, 135 k-points, spin-polarised, light settings) on 16 vCPUs, summing to 8.6 min.", "r²SCAN relaxation (14 atoms, 100 k-points, 6 steps): 19 s on 16 vCPUs (AMD EPYC).", "r²SCAN single point with band energies (14 atoms, 135 k-points, bands at 74 k-points): 25 s on 16 vCPUs (AMD EPYC).", "Together these used 2.6 vCPU-hours."]}}